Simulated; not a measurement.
{"formula": "Sr2PtAlO6", "space_group": "R-3m", "property": "plasma frequency and Fermi velocity", "method": {"name": "r²SCAN", "program": "The DFT code and BoltzTraP2 26.3.1", "known_error": "In our tests on 28 metals, its plasma frequencies missed the measured ones by 13% in the median and were mostly too high, most of all in the magnets Fe and FeSn, at 1.7 and 2.6 times the measured."}, "notes": ["BoltzTraP2 interpolated the bands from 1794 irreducible k-points. The sums over the Fermi surface are at 300 K, without spin–orbit coupling. The plasma frequency is Drude's, unscreened. All electrons are taken to have one mean free path λ, which isn't calculated. Correlations that make electrons heavier are left out.", "These are the figures of the magnetic order that is given, and can change much with that order.", "The remaining notes are on the crystal's structure and ground state.", "Without a U, r²SCAN can turn an insulating oxide or halide with moments into a metal.", "r²SCAN can give a metal moments that are too large, or that the real one lacks, and can choose the wrong order."], "caution": "Some of these results are doubtful; see the notes after them.", "values": {"plasma_frequency_eV": 1.41, "rms_fermi_velocity_1e5_m_per_s": 2.35, "resistivity_times_mean_free_path_1e-16_ohm_m2": 60.9, "lowest_plasma_frequency_eV": 0.18, "highest_plasma_frequency_eV": 1.73, "resistivity_times_mean_free_path_along_best_axis_1e-16_ohm_m2": 40.9, "resistivity_times_mean_free_path_along_worst_axis_1e-16_ohm_m2": null, "spin_polarisation_of_current_percent": -99}, "structure": {"cell": {"a": 5.517, "c": 27.826}, "sites": [["Sr", "6c", 0, 0, 0.1271], ["Sr", "6c", 0, 0, 0.2854], ["Pt", "6c", 0, 0, 0.4097], ["Al", "3a", 0, 0, 0], ["Al", "3b", 0, 0, 0.5], ["O", "18h", 0.1559, 0.8441, 0.4571], ["O", "18h", 0.1606, 0.8394, 0.0385]], "relaxed_in": "r²SCAN", "starting_structure": "a calculated one from the Alexandria database"}, "ground_state": {"method": "r²SCAN", "program": "dft", "energy_above_hull_meV_per_atom": 41, "magnetic_order": "ferromagnetic", "kind_of_order_is_decided_in_this_method": false}, "notes_on_the_results": {"notes": ["The plasma frequency is 1.73 eV in the ab plane and 0.18 along c, with a root mean square of 1.41.", "The resistivity times λ is 40.9 × 10⁻¹⁶ Ω m² in the ab plane and 2600 along c, with a harmonic mean of 60.9. A product of over 999 isn't given as a value, since it is only rough, and the k-mesh's noise can make it far too low.", "The mean plasma frequency is 0.11 eV for the majority spin and 1.41 eV for the minority spin, which add in squares. In these sums the two spins have 0.02 and 0.15 states per eV and atom, with root-mean-square velocities of 0.52 and 2.49 × 10⁵ m/s. With one relaxation time, the current's spin polarisation is 99%, in favour of the minority spin.", "A plasma frequency under 0.2 eV may be mostly the k-mesh's noise.", "In this method it has few carriers, whose number rests on a slight overlap of the bands, so these figures are only rough.", "The remaining notes are on the crystal's structure and ground state.", "The magnetic order is undecided, since the lowest states are too close to rank with confidence.", "The Pt ions lie on a symmetry axis and, by a rough count from the net moment, may have their d level partly filled. Uniform strains that split it led to no clearly lower state, but no run started from a Jahn–Teller distortion that alternates from ion to ion. So r²SCAN could have missed a gap that needs such a distortion, or an order of the orbitals or charges.", "The moments vanish in a run with spin–orbit coupling, so the magnetic order that is given may exist only without it."]}, "run_times": {"this_property": ["r²SCAN single point with band energies, 12 runs (20 atoms, 392 k-points, spin-polarised): from 37 s (bands at 42 k-points) to 75 s (bands at 598 k-points) on 16 vCPUs (Intel Xeon), summing to 12 min.", "BoltzTraP2, band interpolation and Boltzmann transport, 5 runs (20 atoms, 8 bands): from 3 s (42 irreducible k-points) to 19 s (1,794 irreducible k-points) on 4 vCPUs, summing to 36 s.", "Together these used 3.2 vCPU-hours."]}}